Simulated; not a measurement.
{"material": "amorphous Si₆₄N₃₆ at 2.550 g/cm³", "nominal_atomic_percent": {"N": 36.0, "Si": 64.0}, "how_its_cells_were_made": "Learned potentials (NEPs) cooled 6 melts of about 100 atoms (starting temperature 2900 to 3500 K) at 5.8 to 24 K/ps, at the stated density. Of several coolings of each, the amorphous one of lowest energy was annealed by the learned potential PET-MAD. The amorphous ones were 6 from NEP89. VASP, in r²SCAN+rVV10 without spin, then relaxed each glass's atoms at 0 K. Springs hindered gas molecules from forming while it was hot. The density is an input. So fast a quench leaves far more dangling bonds than a real film has, and the composition may really crystallise or unmix.", "cell": "Number 5 of 6. One cell's values scatter about the glass's.", "atoms_in_the_cell": {"N": 36, "Si": 64}, "structure": {"method": "A learned potential's quench, last relaxed in r²SCAN+rVV10 by our DFT code.", "cubic_cell_side_angstrom": 11.444, "positions_angstrom": {"N": [[7.46, 7.58, 7.74], [8.32, 9.27, 9.87], [9.86, 8.14, 0.51], [8.31, 10.5, 1.04], [5.99, 8.37, 5.68], [8.71, 6.5, 10.09], [9.71, 11.06, 3.68], [7.38, 9.62, 3.64], [9.39, 2.29, 3.46], [9.93, 1.45, 6.08], [7.77, 2.47, 7.74], [0.11, 5.25, 7.54], [10.97, 6.51, 5.12], [0.05, 3.69, 2.38], [5.94, 4.69, 6.88], [9.56, 1.58, 0.48], [8.5, 7.39, 5.07], [1.63, 5.2, 0.7], [7.28, 1.7, 1.51], [10.41, 10.78, 10.84], [2.85, 4.96, 6.69], [11.31, 3.45, 10.92], [8.34, 3.54, 10.25], [9.88, 7.45, 7.86], [9.26, 5.09, 3.43], [10.15, 1.71, 9.08], [8.83, 5.1, 6.58], [11.02, 3.79, 5.2], [1.96, 4.44, 9.43], [1.1, 2.72, 7.17], [7.4, 0.66, 10.15], [10.06, 5.44, 0.86], [7.38, 0.79, 4.7], [0.03, 6.43, 10.17], [6.23, 10.15, 8.16], [9.03, 11.17, 8.12]], "Si": [[6.62, 5.48, 0.89], [6.32, 10.92, 4.06], [4.62, 0.32, 2.62], [2.84, 6.73, 6.42], [3.1, 10.2, 9.97], [0.89, 7.63, 5.13], [7.1, 8.08, 4.4], [1.41, 2.93, 10.21], [0.04, 4.48, 0.87], [10.32, 3.75, 3.65], [6.59, 2.39, 4.74], [3.33, 10.38, 6.27], [9.11, 0.97, 4.56], [0.78, 8.84, 3.02], [4.52, 2.23, 5.83], [1.24, 9.51, 6.72], [1.14, 10.9, 8.57], [7.59, 5.2, 10.17], [8.7, 4.82, 1.78], [10.07, 6.64, 11.12], [11.34, 6.73, 8.44], [11.34, 11.05, 3.01], [7.22, 2.39, 9.45], [3.34, 0.63, 4.62], [9.23, 9.59, 11.3], [5.95, 6.85, 2.69], [2.47, 8.74, 1.38], [6.08, 8.52, 7.39], [10.44, 11.4, 9.22], [4.09, 5.8, 3.71], [1.56, 2.77, 2.5], [10.58, 5.11, 6.16], [10.13, 8.21, 2.25], [1.69, 5.87, 10.51], [7.65, 10.68, 9.03], [4.05, 8.13, 3.01], [3.16, 10.99, 0.83], [5.71, 5.2, 8.58], [8.78, 2.5, 1.86], [8.58, 7.81, 8.99], [2.94, 4.61, 1.83], [8.64, 6.86, 6.71], [1.19, 1.21, 4.15], [1.57, 4.35, 7.69], [4.92, 3.83, 0.76], [1.73, 1.42, 0.57], [5.81, 2.28, 2.32], [7.48, 3.85, 6.54], [5.07, 3.24, 9.78], [8.74, 10.0, 2.7], [9.15, 1.42, 7.63], [0.05, 2.28, 5.87], [4.39, 7.21, 8.31], [4.19, 1.73, 8.16], [3.1, 7.8, 10.24], [9.86, 2.71, 10.45], [4.78, 9.38, 4.92], [1.83, 1.62, 8.32], [7.94, 0.62, 0.37], [11.02, 0.41, 0.67], [4.35, 4.53, 5.89], [1.86, 7.86, 8.2], [9.65, 6.69, 3.97], [4.6, 10.88, 8.25]]}}, "density": {"method": "It's an input.", "g_per_cm3": 2.55}, "pressure": {"method": "The static pressure at that density, in r²SCAN+rVV10 by our DFT code.", "known_error": "It was within 1.5 GPa of VASP's in 19 films. It depends on the quench, and isn't a prediction of a deposited film's stress.", "gpa": -1.7}, "thermal_conductivity": {"method": "Calculated by the harmonic theory of Allen and Feldman, in r²SCAN+rVV10 without spin, by our plane-wave PAW DFT code. That relaxed the cell's atoms again at its volume, to 0.003 eV/Å, and found its force constants by perturbation theory, at 500 eV and the k-point (¼, ¼, ¼). They were interpolated to 4×4×4 wavevectors. The long-ranged forces of the Born charges are left out in this cell, and the levels there are smeared by 0.05 eV. A mode's diffusivity sums its couplings to the others by the heat flux, and we gave that sum's delta function a Gaussian's standard deviation of 1.4 meV, which is four spacings of the lower half of the modes. The modes have Bose–Einstein statistics, and the structure is frozen at every temperature. Anharmonicity, the long free paths of sound waves, any electrons' heat and a film's interfaces are left out.", "known_error": "It failed its check, and can read far too low. For 17 films of silicon nitride, silicon and carbon at room temperature, it gave a median 0.7 of the measured value, and 0.4 to 1.0 for eight in ten. It told them apart no better than one constant does. Hydrogenated silicon came out at a third of the measured value, and a bulk diamond-like carbon at under a tenth. Three carbon films read 0.8 to 1.5 at room temperature, and 0.4 to 0.9 at 100 K.", "cautions": ["Some of these results are doubtful; see the notes after them."], "at_300_k_w_per_m_k": 0.895, "along_x_y_and_z_at_300_k_w_per_m_k": [0.702, 0.923, 1.06], "by_temperature_w_per_m_k": {"100 K": 0.43, "150 K": 0.626, "200 K": 0.754, "250 K": 0.838, "300 K": 0.895, "400 K": 0.964, "500 K": 1.0, "600 K": 1.03}, "notes_on_the_results": {"cautions": ["In this cell, halving or doubling the Gaussian changes the value at 100 K by 17%.", "Its response to a field was very uneven, or off by over 10% by the program's estimate, so it was run again without the field."]}}, "run_times": ["r²SCAN+rVV10 relaxation, perturbation theory with a field and Allen–Feldman sums in our DFT code (100 atoms): 681 s on 16 vCPUs (AMD EPYC).", "r²SCAN+rVV10 relaxation, perturbation theory and Allen–Feldman sums in our DFT code (100 atoms): 595 s on 16 vCPUs (AMD EPYC)."]}